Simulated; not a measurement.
{"formula": "ZnSb2", "space_group": "P4_32_12", "property": "relaxed structure and formation energy", "method": {"name": "r²SCAN+rVV10", "program": "dft", "known_error": "On compounds with a large volume per atom in our tests, it missed measured formation enthalpies by 0.06 eV per atom and volumes by 1.7% on average. Its competing phases and elements may have used one too. Put on one zero, their energies agreed within 0.13 meV per atom in nine of ten, but about one magnetic run in fifty ended in another state."}, "notes": ["A learned potential took the relaxation's first steps, and DFT finished it. No distortion of lower symmetry was looked for, except any that an order of spins or orbitals brings, so the crystal may be unstable against one.", "The values with spin–orbit coupling rest on a further run, with no atom moved. All the others leave it out.", "The hull is built from a list of measured and predicted phases of these elements, in the same method. Most of those were relaxed by a learned potential and then loosely by DFT, which in a few left the potential's cell as it was.", "A label such as Sb1 counts that element's sites, in the structure's order.", "The formation energy is relative to hcp Zn and rhombohedral Sb.", "Without spin–orbit coupling, a narrow gap in r²SCAN+rVV10 of a compound of Sb, Te, Hg or Tl can be too wide as well as too narrow."], "structure": {"cell": {"a": 5.919, "c": 20.995}, "sites": [["Zn", "8b", 0.1472, 0.3481, 0.1971], ["Sb", "8b", 0.0192, 0.9818, 0.6262], ["Sb", "8b", 0.1609, 0.6718, 0.452]], "relaxed_in": "r²SCAN+rVV10", "before_relaxation": {"source": "a guess, made by putting other elements into another crystal's structure, and relaxing or resizing it with learned potentials", "space_group": "P4_32_12", "cell": {"a": 5.942, "c": 21.157}, "sites": [["Zn", "8b", 0.1508, 0.3487, 0.1966], ["Sb", "8b", 0.0137, 0.9799, 0.6255], ["Sb", "8b", 0.1632, 0.6682, 0.4519]]}}, "values": {"formation_energy_eV_per_atom": -0.046, "energy_above_hull_meV_per_atom": 10, "cohesive_energy_eV_per_atom": 2.47, "band_gap_eV": 0.98, "gap_is_direct": false, "least_direct_gap_eV": 1.06, "density_g_per_cm3": 5.58, "volume_Å3_per_atom": 30.65, "magnetic_order": "none", "formation_energy_with_spin_orbit_eV_per_atom": -0.046, "band_gap_with_spin_orbit_eV": 0.9, "least_direct_gap_with_spin_orbit_eV": 0.98, "dimensions_of_bonding": 3, "is_polar": false, "nearest_neighbours_Å": {"Zn–Sb": 2.62}, "neighbours": {"Zn": "4 Sb (1 at 2.62, 1 at 2.63 and 2 at 2.65 Å) [tetrahedron, angles 100 to 124°]", "Sb1": "2 Zn at 2.63 and 2.65 Å and 2 Sb at 2.80 and 2.84 Å", "Sb2": "2 Zn at 2.62 and 2.65 Å and 2 Sb at 2.80 and 2.84 Å"}, "lowest_mixture_of_other_formulas": [{"formula": "ZnSb", "space_group": "Pbca", "share_of_atoms": 0.667, "formation_energy_eV_per_atom": -0.055, "structure_is_from": "the Materials Project"}, {"formula": "Sb", "share_of_atoms": 0.333}], "energy_above_that_mixture_meV_per_atom": -10}, "notes_on_the_results": {"notes": ["The crystal lies 10 meV per atom above another structure of this formula, one built by analogy with a form of ZnAs₂, in space group P2_1/c. That structure has a formation energy of −0.056 eV per atom and 30.5 Å³ per atom, and is listed with 24 atoms in its primitive cell. On its own mesh of k-points, that structure's gap is 0.6 eV in r²SCAN+rVV10 (a full calculation, which looks between those k-points, may find it up to 1 eV narrower, or closed).", "The relaxed crystal is itself among the listed phases, one built by analogy with a form of ZnP₂.", "No moments survive from a start with parallel spins.", "The band gap is indirect, from a point near k = (0.44, 0.44, 0) to a point near k = (0.19, 0.19, 0). The least direct gap lies at M. Here k is in the reciprocal axes of the conventional cell."]}, "run_times": {"relaxation_and_ground_state": ["The learned potential PET-MAD, first guess at the structure, which DFT may not use (24 atoms): 14 s on 4 vCPUs (AMD EPYC).", "r²SCAN+rVV10 single point, 2 runs (24 atoms, 16 k-points): 32 s and 45 s (spin-polarised) on 4 vCPUs (AMD EPYC).", "r²SCAN+rVV10 single point (24 atoms, 50 k-points): 21 s on 16 vCPUs (AMD EPYC).", "r²SCAN+rVV10 relaxation (24 atoms, 16 k-points, 5 steps): 22 s on 16 vCPUs (AMD EPYC).", "r²SCAN+rVV10 single point with band energies, 4 runs (24 atoms, 16 k-points): from 18 s (bands at 9 k-points) to 34 s (bands at 31 k-points) on 16 vCPUs (AMD EPYC), summing to 1.8 min.", "r²SCAN+rVV10+SOC single point with band energies (24 atoms, 16 k-points, bands at 11 k-points): 56 s on 16 vCPUs (AMD EPYC).", "Together these used 61 vCPU-minutes."]}}